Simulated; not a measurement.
{"step": "cyclo[CH(O)CHCHCHCHCH]* → C6H6* + O*", "abbreviations": {"C6H6": "benzene, C6H6"}, "face": "Mo(111)", "about": "Part of a network of reactions for the thermal atomic layer deposition of Mo on itself. The slab was cut from the crystal at rev-vdW-DF2's lattice (a = 3.149 Å), and is 9.7 Å thick, with its lowest 50% of atoms held. In rev-vdW-DF2 its surface energy is 8% above that of the lowest face that was tried, (110). In rev-vdW-DF2's tests of this slab with Cl, CO and an adatom, a finer k-mesh than the energies' moved an energy of adsorption by up to 0.03 eV (1.5%), a wider cell (where the site was the same) by 0.010 eV (0.6%), and more held layers by 0.06 eV (3.7%), where the percentages are of those energies' mean size.", "method": "Plane-wave PAW DFT in our DFT code. rev-vdW-DF2 made the structures and vibrations, from starts that learned potentials proposed, and r²SCAN+rVV10, optB88-vdW and RPBE are single points on those structures. optB88-vdW is close kin to rev-vdW-DF2, so their agreement shows little, and RPBE has no dispersion, so it binds large fragments too weakly. A star marks what is adsorbed. Each fragment is alone in its cell on a clean face, where a film that grows is crowded and rough. Energies are electronic, with no zero-point energy unless they say so. The slab is Mo84, with its lowest 42 atoms held, in a cell of 1.20 nm² by 25 Å, with a dipole correction. Its k-mesh is 2×2 shifted for structures and 3×3 shifted for energies, which are extrapolated from a Gaussian smearing of 0.2 eV. Each energy had a search for lower electronic states. rev-vdW-DF2's also tested for a magnet, and the other methods have spin only where it found one. Wavenumbers are with the slab held still, so by the reduced mass the stretch of a bond to one of its atoms is too low, by up to about half where that atom is much the lighter. Reactants and products are each at their lowest found, and apart, from runs that aren't among those timed here. Atoms count as bonded within 1.22 times the sum of their covalent radii plus 0.1 Å, and hollows of different stacking aren't told apart.", "search": "The learned potential PET-MAD began 18 scans and 40 guesses with the bonds half made, and refined the lowest, which it also tried at 24 other places. Another learned potential climbed from 32 copies of the lowest tops. DFT tried 4 of the lowest paths, and a lower one may exist. Moves between sites and conformers are taken to be faster than the step. One calculator jumped between all these structures, which is the likely cause of any warning on its trajectory's energy.", "known_errors": ["Against 15 barriers of small molecules on Ru, Rh, Ir and NiAl, derived from measurements (three are those of functionals that match molecular beams, one of them RPBE), the mean absolute error was 0.41 eV (46% of the mean size) in rev-vdW-DF2, 0.50 (55%) in r²SCAN+rVV10, 0.35 (39%) in optB88-vdW and 0.16 (18%) in RPBE. On average rev-vdW-DF2 put the 7 from the gas 0.56 eV (77%) too low, the 5 splittings on the surface 0.29 eV (31%) too low and the 3 recombinations 0.28 eV (22%) too high. In rev-vdW-DF2, 29 differences between them of over 0.2 eV (0.87 on average) were 58% off, and 86% had the right sign. So rev-vdW-DF2 missed our pass mark (0.2 eV and 25%, with differences under 50% off and 85% right in sign). RPBE met it. Trends between faces are barely tested. No measured case had a halogen, a precursor or a large ligand, or was on Mo or a silicide.", "A random 162 steps were searched again on PET-MAD alone, about three times as hard and from another seed. In rev-vdW-DF2 its top was over 0.1 eV lower (about 14% of a typical barrier) in 24, and that much higher in 11. Only 10 of the lower ones were converged saddles that lead to the products, and those were at most 0.5 eV lower.", "As a test of the program alone, VASP made r²SCAN+rVV10 single points on the same structures for 1099 steps of smaller fragments without spin. Its barriers differed from our DFT code's by a mean 0.004 eV (0.6% of their mean size), and by at most 0.03."], "outcome": "The top is a saddle that was converged on DFT's forces, with a negative curvature along its mode. DFT relaxations from its two sides gave the structures before and after it. Those could stop at 0.05 eV/Å, so either may be a shelf and no true minimum.", "top_above_the_reactants_eV": {"rev-vdW-DF2": 0.25, "r²SCAN+rVV10": 0.32, "optB88-vdW": 0.23, "RPBE": 0.42, "range": "0.19 eV, 62% of their mean size (0.09 eV without RPBE)"}, "reaction_energy_eV": {"rev-vdW-DF2": -1.16, "r²SCAN+rVV10": -1.15, "optB88-vdW": -1.16, "RPBE": -1.08, "range": "0.08 eV, 7% of their mean size (0.01 eV without RPBE)", "signs": "agree"}, "rates": {"about": "By transition-state theory, at kT/h over the highest in free energy of the top and the two sides, with no tunnelling, diffusion or count of equivalent paths. Where two fragments meet, a constant is per site, and is to be multiplied by both coverages. The adsorbate's atoms vibrate harmonically on a rigid slab, with imaginary modes and those under 50 cm⁻¹ raised to that, which understates the entropy of what is loosely bound.", "°C": [200, 300, 400], "forward": {"rev-vdW-DF2_zero_point_change_to_the_top_eV": -0.02, "rev-vdW-DF2_prefactor_over_the_top_at_300_°C_per_s": "8.2e+12", "log10_rate_constant_per_s": {"rev-vdW-DF2": [10.4, 10.9, 11.2], "r²SCAN+rVV10": [9.6, 10.2, 10.7], "optB88-vdW": [10.6, 11.0, 11.4], "RPBE": [8.6, 9.4, 9.9], "range": [2.0, 1.6, 1.5], "range_without_RPBE": [1.0, 0.8, 0.7]}}, "backward": {"rev-vdW-DF2_zero_point_change_to_the_top_eV": 0.05, "rev-vdW-DF2_prefactor_over_the_top_at_300_°C_per_s": "1.8e+12", "log10_rate_constant_per_s": {"rev-vdW-DF2": [-3.2, -0.5, 1.3], "r²SCAN+rVV10": [-3.9, -1.2, 0.8], "optB88-vdW": [-3.1, -0.4, 1.4], "RPBE": [-4.2, -1.4, 0.6], "range": [1.1, 1.0, 0.8], "range_without_RPBE": [0.8, 0.8, 0.6]}}}, "in_rev-vdW-DF2": {"apart": {"cyclo[CH(O)CHCHCHCHCH]*": "O to 2 Mo; C to 2 Mo (×3); C to 1 Mo (×2)", "C6H6*": "C to 1 Mo (×6)", "O*": "O to 4 Mo"}, "along_the_path": {"before": {"eV_against_the_top_on_the_structures_mesh": 0.0, "parting_O1–C2_Å": 1.54, "bonded": "O to 3 Mo; C to 2 Mo; C to 1 Mo (×4)"}, "top": {"eV_against_the_top_on_the_structures_mesh": 0.0, "parting_O1–C2_Å": 1.64, "bonded": "O to 4 Mo; C to 2 Mo (×2); C to 1 Mo (×3)"}, "after": {"eV_against_the_top_on_the_structures_mesh": -0.93, "parting_O1–C2_Å": 2.65, "bonded": "O to 4 Mo; C to 2 Mo (×2); H to 1 Mo; C to 1 Mo (×3)"}}, "at_the_top": {"bonds_to_the_slab_Å": {"O1–Mo(s)": [2.22, 2.22, 2.24, 2.48], "C4–Mo(s)": [2.3, 2.36], "C6–Mo(s)": [2.25, 2.66], "C8–Mo(s)": [2.53], "C10–Mo(s)": [2.26], "C12–Mo(s)": [2.37]}, "own_bonds_Å": {"O1–C2": 1.64, "C2–C4": 1.5, "C4–C6": 1.5, "C6–C8": 1.45, "C8–C10": 1.4, "C2–C12": 1.48, "C10–C12": 1.44}, "bader_charge_e": -1.71, "bader_charges_e": {"O1": -1.06, "C2": 0.26, "C4": -0.33, "C6": -0.24, "C8": -0.1, "C10": -0.16, "C12": -0.18}, "work_function_eV": {"clean": 4.27, "with_it": 3.8}, "d_band_centre_of_the_bonded_atoms_when_clean_eV": -0.15, "largest_move_of_a_slab_atom_Å": 0.16, "wavenumbers_cm-1": "154i 142 168 183 253 279 299 326 401 412 516 519 555 635 723 763 801 815 853 873 931 949 985 1071 1091 1122 1170 1227 1254 1300 1332 1386 1457 2739 2761 2933 3040 3051 3090", "structure_Å": "O1 0.00 0.00 0.59; C2 0.75 -0.77 1.83; H3 0.02 -0.50 2.62; C4 0.78 -2.24 1.52; H5 -0.06 -2.81 2.00; C6 2.05 -3.02 1.61; H7 1.93 -4.03 2.06; C8 3.24 -2.30 2.04; H9 4.14 -2.88 2.27; C10 3.19 -0.94 2.35; H11 4.08 -0.47 2.79; C12 2.07 -0.12 1.99; H13 2.06 0.90 2.40; Mo(s) 0.89 -0.24 -1.43; Mo(s) -1.81 0.23 -0.68; Mo(s) -0.95 -2.21 0.00; Mo(s) -0.01 2.16 -0.02; Mo(s) 1.70 -2.72 -0.60; Mo(s) 2.52 -5.13 0.07; Mo(s) 3.42 -0.66 0.12"}}, "run_times": ["a search for a fragment's poses with the learned potential PET-MAD (97 atoms): 652 s on 16 vCPUs (AMD EPYC).", "a search for a step's saddles with the learned potential PET-MAD (97 atoms): 1,276 s on 16 vCPUs (Intel Xeon).", "rev-vdW-DF2 search for a saddle and its ends in our DFT code, with the learned potential PET-MAD choosing the steps, 2 runs (97 atoms): 962 to 1,385 s each on 16 vCPUs (AMD EPYC, Intel Xeon).", "rev-vdW-DF2 relaxation of a slab in our DFT code (84 atoms): 71 s on 16 vCPUs (Intel Xeon).", "rev-vdW-DF2 single point on a slab in our DFT code, with a search for lower electronic states, 3 runs (84 to 97 atoms): 55 to 929 s each on 16 vCPUs (AMD EPYC, Intel Xeon).", "r²SCAN+rVV10 single point on a slab in our DFT code, with a search for lower electronic states, 2 runs (84 to 97 atoms): 183 to 361 s each on 16 vCPUs (AMD EPYC, Intel Xeon).", "optB88-vdW single point on a slab in our DFT code, with a search for lower electronic states, 2 runs (84 to 97 atoms): 81 to 86 s each on 16 vCPUs (AMD EPYC, Intel Xeon).", "RPBE single point on a slab in our DFT code, with a search for lower electronic states, 2 runs (84 to 97 atoms): 143 to 168 s each on 16 vCPUs (Intel Xeon).", "searches for saddles and their ends with a learned potential, and not DFT (97 atoms): 14 s on one shared H100.", "rev-vdW-DF2 force constants of an adsorbate by finite differences in our DFT code, 3 runs (97 atoms): 503 to 843 s each on 16 vCPUs (AMD EPYC)."]}